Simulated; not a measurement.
{"formula": "Ti4PdAg", "space_group": "P4/mmm", "property": "plasma frequency and Fermi velocity", "method": {"name": "r²SCAN", "program": "The DFT code and BoltzTraP2 26.3.1", "known_error": "In our tests on 28 metals, its plasma frequencies missed the measured ones by 13% in the median and were mostly too high, most of all in the magnets Fe and FeSn, at 1.7 and 2.6 times the measured."}, "notes": ["BoltzTraP2 interpolated the bands from 507 irreducible k-points. The sums over the Fermi surface are at 300 K, without spin–orbit coupling. The plasma frequency is Drude's, unscreened. All electrons are taken to have one mean free path λ, which isn't calculated. Correlations that make electrons heavier are left out."], "structure": {"cell": {"a": 2.932, "c": 11.552}, "sites": [["Ti", "2g", 0, 0, 0.3229], ["Ti", "2h", 0.5, 0.5, 0.1601], ["Pd", "1a", 0, 0, 0], ["Ag", "1d", 0.5, 0.5, 0.5]], "relaxed_in": "r²SCAN", "starting_structure": "a calculated one from the Open Quantum Materials Database"}, "values": {"plasma_frequency_eV": 3.36, "rms_fermi_velocity_1e5_m_per_s": 3.96, "resistivity_times_mean_free_path_1e-16_ohm_m2": 18.1, "lowest_plasma_frequency_eV": 3.25, "highest_plasma_frequency_eV": 3.57, "resistivity_times_mean_free_path_along_best_axis_1e-16_ohm_m2": 14.9, "resistivity_times_mean_free_path_along_worst_axis_1e-16_ohm_m2": 20.3}, "ground_state": {"method": "r²SCAN", "program": "dft", "energy_above_hull_meV_per_atom": 6, "magnetic_order": "none"}, "notes_on_the_results": {"notes": ["The plasma frequency is 3.25 eV in the ab plane and 3.57 along c, with a root mean square of 3.36. On their own k-mesh, these sums have 0.46 states per eV and atom at the Fermi level.", "The resistivity times λ is 20.3 × 10⁻¹⁶ Ω m² in the ab plane and 14.9 along c, with a harmonic mean of 18.1."]}, "run_times": {"this_property": ["r²SCAN single point with band energies, 4 runs (6 atoms, 484 k-points): from 12 s (bands at 84 k-points) to 22 s (bands at 320 k-points) on 4 vCPUs, summing to 71 s.", "r²SCAN single point with band energies (6 atoms, 484 k-points, bands at 507 k-points): 8 s on 16 vCPUs (AMD EPYC).", "BoltzTraP2, band interpolation and Boltzmann transport, 3 runs (6 atoms, 6 bands): from 4 s (84 irreducible k-points) to 5 s (507 irreducible k-points) on 4 vCPUs, summing to 13 s.", "Together these used 7.7 vCPU-minutes."]}}